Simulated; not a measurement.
{"formula": "Hf3TiAs4", "space_group": "P3m1", "property": "Bader charges", "method": {"name": "r²SCAN, with Bader's analysis of the density", "program": "our DFT code", "known_error": "In our tests on over 100 crystals, our DFT code's and VASP's mean charges of an element differed by 0.01 e in the median, and by about 0.3 e at most, in perchlorates, where our DFT code's match a calculation with all the electrons."}, "notes": ["Sites are numbered by element in the order of the structure's list, and are given only where an element's atoms differ by 0.05 e or more.", "A Bader charge is not an oxidation state: in a salt it's usually smaller, and in an alloy it also counts how the atoms share the space.", "Our own script averages the atoms' charges, and gives any maximum of the density on a bond between two like atoms of a non-metal or metalloid to those atoms.", "Electrons between the atoms, as in an electride, count as an atom's unless the density has a maximum there.", "The values leave out spin–orbit coupling."], "values": {"mean_charges_e": {"Hf": 1.69, "Ti": 1.44, "As": -1.63}, "charges_of_unlike_sites_e": {"As1": -1.47, "As2": -1.57, "As3": -1.79, "As4": -1.7}, "mean_basin_volumes_Å3": {"Hf": 14.1, "Ti": 10.6, "As": 25.1}}, "structure": {"cell": {"a": 3.76, "c": 12.523}, "sites": [["Hf", "1a", 0, 0, 0], ["Hf", "1a", 0, 0, 0.2704], ["Hf", "1b", "1/3", "2/3", 0.5125], ["Ti", "1b", "1/3", "2/3", 0.773], ["As", "1a", 0, 0, 0.6465], ["As", "1b", "1/3", "2/3", 0.1354], ["As", "1c", "2/3", "1/3", 0.3912], ["As", "1c", "2/3", "1/3", 0.879]], "relaxed_in": "r²SCAN", "starting_structure": "a calculated one from the Open Quantum Materials Database"}, "ground_state": {"method": "r²SCAN", "program": "our DFT code", "energy_above_hull_meV_per_atom": 1, "magnetic_order": "none"}, "run_times": {"this_property": ["Our DFT code, r²SCAN single point with Bader charges (8 atoms, 676 k-points): 31 s on 4 vCPUs (AMD EPYC)."]}}